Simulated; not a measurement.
{"film": "Ir", "face": "Ir(111)", "precursor": "IrH(CO)4", "co_reactants": ["O2", "NH3"], "about": "A calculated cycle of thermal atomic layer deposition (ALD), in growth on one face of the film itself, so it says nothing of nucleation on another material. Its values are calculated, and use a measurement only where they say so. The precursor and the process may never have been tried, and volatility wasn't calculated. * marks an adsorbed species, (g) a gas and (s) a solid. Formulas show which atoms are joined, and no multiple bonds.", "caveat": "In rev-vdW-DF2's tests of this slab with Cl, CO and an adatom, a finer k-mesh than the energies' moved an energy of adsorption by up to 0.02 eV (1.0%), a wider cell (where the site was the same) by 0.05 eV (2.3%), and more held layers by 0.06 eV (2.9%), where the percentages are of those energies' mean size.", "series": ["Thermal ALD on Ir(111) with O2 and then NH3, in which the metal's precursor changes", "Thermal ALD on Ir(111) from IrH(CO)4, in which the co-reactant changes", "Thermal ALD from IrH(CO)4 and O2 and then NH3, in which the film or its face changes"], "conditions": "IrH(CO)4 at 10 Pa for 2 s, then O2 at 100 Pa for 10 s, then NH3 at 100 Pa for 10 s, each followed by 5 s in vacuum.", "method": {"slab": "The slab was cut from the crystal at rev-vdW-DF2's lattice (a = 3.859 Å), and is 11.1 Å thick, with its lowest 67% of atoms held.", "dft": "Plane-wave PAW DFT in our DFT code. Each adsorbed fragment and each step was calculated alone on a slab about 11 to 14 Å wide. Learned potentials proposed poses and paths, and rev-vdW-DF2 gave the structures and the adsorbates' harmonic vibrations. r²SCAN+rVV10, optB88-vdW and RPBE are single points on those. optB88-vdW is close kin to rev-vdW-DF2, so their agreement shows little. RPBE has no dispersion, and can leave a molecule unbound on those structures, which acts as a false barrier to its landing, so its kinetics means little for bulky precursors.", "network": "The steps were listed by rule: the loss of each ligand, the scissions of small fragments, chosen transfers of H and of ligands, and the ways to volatile products. A step outside that list may be faster. A metal complex or silane that any of our cycles doses is taken only in the pose in which it lands, even where a step makes it on the face. Some have a form that is lower by 0.2 to about 2 eV, so such a step can be far too slow. No step here joins C* to C2*, which can matter. ", "rates": "Harmonic transition-state theory, on the adsorbates' own modes less a saddle's lowest, with those under 50 cm⁻¹ raised to that, and ideal gases with their full entropy. There's no tunnelling, and equivalent paths count once. Diffusion and a molecule's landing in its adsorbed state are assumed to have no barrier. An atom joins or leaves a solid, with no barrier, as a bare adatom. On a flat face a lone one usually lies well above the solid, so the last ligand may leave more easily at a real step or island. A metal atom can also do so with one of the face's O, as at a kink, and in a further run with one halogen. Either can give etching, which may or may not be real. Where DFT's layers of a compound film's own elements, or of Al or Zn, gather into islands, atoms also pass straight between those and the solids, which can speed etching as well as growth, though a step's values are a lone adatom's. Other atoms first have to leave theirs.", "simulation": "Our own mean-field rate equations, with 15 sites a nm² and nothing fitted to measurements, ran from the clean face for up to 100 cycles. Residues can go on building up for thousands, so even a growth that isn't marked as still changing may later fall, or stop. By-products never return, one with a metal, Si or B but no C or H leaves no faster than its vapour pressure in that functional allows (where it isn't also a reactant, and the calculated solids and 100 Pa of O2 can make it up; RPBE's is often many powers of ten above the others', and can give false etching), and the face keeps its structure. In a cycle, residues stay on top and block the face, and a solid that their chemical potentials favour is only noted. The precursor was also run by itself, on the steps that all its cycles on this face share, and once more with its metal's carbides, nitrides, oxides and phosphides free to grow and one atomic layer of the film within reach. Any carbon of its own can also become graphite, with no barrier, in a third such run, and in no other. In those three its own O, and its N except on a nitride, are crowded as its other fragments are. No other solid has a surface of its own, so the model can miss the growth of an oxide that ends a real window. The cycles ended sooner only where they repeated exactly, or were very slow to integrate. Any others are marked as still changing if their deposit varied by over 5% plus 0.005 atoms a nm² in the last 30, unless they swing. A swing's mean can depend on the time steps. Bare foreign adatoms that are under 1e-20 a site name no solid, unless the face also holds islands of them, or bare carbon chains.", "crowding": "A fragment's binding weakens as in DFT's layers of it, or of one with the same two or more atoms other than H, and steeply beyond the densest, which a small cell can make too sharp for a large ligand. Any other, and NH3, is raised by the layer's spreading pressure times its van der Waals footprint, and if it's volatile by at most its binding. Any attraction in DFT's layers is left out, unless single atoms gather into islands. A gas with a calculated vapour pressure counts as volatile above 1e-4 Pa, a sharp switch that can itself start or stop the growth. Only this cycle's own layers lend their curves, so another cycle on this face may crowd the same fragment differently. A molecule that may lie on top of the layer takes almost no room, so one that evaporates slowly can pile up past a layer. A metal complex's saddle is raised as its reactants are, and any other by the mean of its two sides. There are no hydrogen bonds between unlike species, so NH3 and H2O are hindered too much. In 5678 of our rev-vdW-DF2 calculations of a fragment or a saddle in a layer of another, made after this rule was chosen, the mean rise was 0.52 eV, and 0.80 eV by this rule, whose mean error was 0.50 eV (77% of the rises' mean size). 40% of those layers were of O, CO, Cl or F, and 75% on pure metals. A full layer can jam, since a step's products need their whole size in it, which can give a false lack of growth. Growth can be very sensitive to those sizes: making one residue 7% smaller cut one cycle's a hundredfold, and giving fragments that differ only in H their own sizes, in place of one, moved some onsets by over 200 K, in several functionals alike. The model also assumes that H crowds only H, that bare metal atoms crowd only each other, that a co-reactant's own O, N, halogen, Si, B, Al or Zn species crowd only each other (but for O beside a halide or oxide precursor), and that all the rest crowd each other. In DFT's layers those groups do crowd each other. The assumption stands in for a real layer's defects and for reactions on top of it, so the groups' amounts can add up to more than a real face holds. One further run has a single group."}, "checks_against_measurements": ["This model missed our pass mark against published processes (70% of each outcome right, and temperatures within 50 K, better than guessing their median and 75% in order). So did an earlier version, whose cases guided its changes. It ran at its own doses, on flat faces, and is fitted to no case, but wasn't built blind to any. Growth counted, self-limited or not, at any temperature that the paper tried, unless one foreign solid stayed favoured. The figures are rev-vdW-DF2's. Its new cases are too few for a pass. Of 6 processes that grew the metal, it grew it in 3, but all of those are just old cases with one more dose. In 6 that grew an oxide or a nitride, it grew no metal, but nothing else either. For 7 precursors, its temperatures of decomposition were a mean 219 K from the published ones (42% of the absolute temperature; +162 K with its sign), or 120 K (23%; +40 K) if their carbon can become graphite, against 85 K for guessing their median. Many of the published ones are only upper bounds, and one is disputed. On the old cases, which are no test of the changes, it grew the metal in 19 of the 24 that did (RPBE in 4, and rev-vdW-DF2 in 2 if every adsorbate crowds every other), and wrongly in 3 of the 11 that didn't. It was off by 78 K (16%; +58 K) in 18 lowest reported temperatures of growth, against 47 K for guessing, and by 267 K (50%; +255 K) in 8 of decomposition, or 126 K (24%; +37 K) with graphite, against 86 K. Temperatures outside 50 to 650 °C count as those ends, and without graphite 9 of the 15 precursors didn't decompose below 650 °C. Most of the processes that grew the metal burn the ligands of Ru, Rh or Ir, and none confirms the model's growth from a chloride, or of a silicide or an aluminide.", "Against the tabulated enthalpies of 26 whole reactions of 12 precursors (halides, carbonyls and RuO₄), for each molecule of precursor, the mean absolute error was 1.57 eV (47% of the mean size) in rev-vdW-DF2, 1.59 (47%) in r²SCAN+rVV10, 1.94 (57%) in optB88-vdW and 1.76 (52%) in RPBE. Every one was too far uphill in every method, so the methods' spread doesn't show this error. VASP repeated three of them in all but RPBE, and was a further 0.05 to 0.36 eV uphill (2% to 13% of the error). In rev-vdW-DF2, 93 differences between them of over 0.3 eV (5.1 on average) were 15% off, and 95% had the right sign. So rev-vdW-DF2 missed our pass mark (0.5 eV and 15%). For 3 that burn two precursors' ligands, the mean absolute error was 5.53 eV (8.9% of the mean size) in rev-vdW-DF2, 4.46 (7.1%) in r²SCAN+rVV10, 5.67 (9.1%) in optB88-vdW and 4.88 (7.8%) in RPBE. So rev-vdW-DF2 missed our pass mark (the same).", "Against 15 barriers of small molecules on Ru, Rh, Ir and NiAl, derived from measurements (three are those of functionals that match molecular beams, one of them RPBE), the mean absolute error was 0.41 eV (46% of the mean size) in rev-vdW-DF2, 0.50 (55%) in r²SCAN+rVV10, 0.35 (39%) in optB88-vdW and 0.16 (18%) in RPBE. On average rev-vdW-DF2 put the 7 from the gas 0.56 eV (77%) too low, the 5 splittings on the surface 0.29 eV (31%) too low and the 3 recombinations 0.28 eV (22%) too high. In rev-vdW-DF2, 29 differences between them of over 0.2 eV (0.87 on average) were 58% off, and 86% had the right sign. So rev-vdW-DF2 missed our pass mark (0.2 eV and 25%, with differences under 50% off and 85% right in sign). RPBE met it. Trends between faces are barely tested. No measured case had a halogen, a precursor or a large ligand, or was on Mo or a silicide.", "Against 9 binding energies of H, O and small molecules on Ru, Rh and Ir, derived from measurements, the mean absolute error was 0.33 eV (29% of the mean size) in rev-vdW-DF2, 0.49 (43%) in r²SCAN+rVV10, 0.33 (29%) in optB88-vdW and 0.29 (25%) in RPBE. In rev-vdW-DF2, all of them were too strong. RPBE's error is mostly that of NH₃ and two alkanes, which it binds too weakly or not at all. In rev-vdW-DF2, 7 differences between them of over 0.2 eV (0.61 on average) were 25% off, and 100% had the right sign. So rev-vdW-DF2 missed our pass mark (0.2 eV and 25%, with differences under 50% off and 85% right in sign). Trends between faces are barely tested. No measured case had a halogen, a precursor or a large ligand, or was on Mo or a compound."], "this_network": {"fragments": 62, "steps": {"with a saddle": 112, "with no saddle on their lowest proposed path": 2, "with an estimated top": 3, "dropped, since a fragment of theirs falls apart by itself": 1, "left out for want of a value": 1}, "layers": 16, "left_out": ["CH3CH* + O* → CH3C* + OH*"]}, "how_steps_are_given": "Each functional's list is the reaction energy and the barrier (electronic, in eV), and log10 of the rate constant per second at 200, 300 and 400 °C. All are for the bare face, and count from reactants that lie apart, so crowding changes them. A rate is the constant times each reactant's coverage, and a landing's is for one site at its dose's pressure. The bonds and the prefactor are rev-vdW-DF2's, and the prefactor goes with the electronic barrier at 300 °C. The lists of fastest steps rank only scissions, chosen transfers and desorption, and not additions or most other reverse steps, which may be faster.", "cycle": {"simulation": "rev-vdW-DF2's at 75 °C", "outcome": "self-limited growth", "its last cycle's balance for each Ir atom, to two figures, without traces but with side reactions, which an endless supply of gas can make huge": "IrH(CO)4(g) + 2 O2(g) → Ir(s) + 3.9 CO2(g) + 0.12 CO(g) + 0.42 H2(g) + 0.085 H2O(g)", "route": "One closed route along that cycle's net flows, for one unit of Ir. Others run beside it, so its net reaction needn't be the balance. On balance this route takes up no NH3.", "net": {"reaction": "IrH(CO)4(g) + 2 O2(g) → Ir(s) + 4 CO2(g) + 1/2 H2(g)", "electronic energy, and free energy at 200, 300 and 400 °C with each gas at 1 bar, in eV": {"rev-vdW-DF2": [-10.18, -10.6, -10.7, -10.81], "r²SCAN+rVV10": [-10.13, -10.54, -10.65, -10.75], "optB88-vdW": [-10.08, -10.5, -10.6, -10.71], "RPBE": [-9.64, -10.06, -10.16, -10.27]}, "agreement": "The functionals agree on the sign at 300 °C, where they differ by up to 0.54 eV, or 5% of its mean size.", "by_other_methods": {"about": "Enthalpy at 298 K, partly from measurement. The gases and the solid's free atoms are in each method, in Gaussians, with rev-vdW-DF2's vibrations. The atoms condense by their elements' measured enthalpies of sublimation (CRC Handbook, 2000), and a compound forms from its elements in rev-vdW-DF2. It has no spin–orbit coupling, whose lowering of a heavy atom would put deposition further downhill. No rate or simulation uses it. Against the tabulated enthalpies of 12 reductions of gaseous halides and oxides by H₂, the mean absolute error was 0.46 eV (20% of the mean size) in ωB97M-V, 0.55 (23%) in ωB97M(2) and 0.35 (15%) in CCSD(T). So ωB97M-V missed our pass mark (0.5 eV and 15%). On the 26 reactions by which the slabs' methods were checked, the mean absolute error was 0.72 eV (21% of the mean size) in ωB97M-V, 0.85 (25%) in ωB97M(2) and 0.32 (9.4%) in CCSD(T). On the 3 that burn ligands, the mean absolute error was 1.68 eV (2.7% of the mean size) in ωB97M-V, 1.68 (2.7%) in ωB97M(2) and 0.32 (2.1%) in CCSD(T) (on the 1 that gave a value). No scored case had Rh or Ir.", "enthalpy_at_25_°C_eV": {"CCSD(T)": -9.88, "ωB97M-V": -10.04, "ωB97M(2)": -9.33}}}, "doses": [{"dose": "IrH(CO)4", "sum": "IrH(CO)4(g) → Ir(s) + 1/2 H2(g) + 4 CO*", "steps": [{"step": "IrH(CO)4(g) → IrH(CO)2* + 2 CO*", "note": "No minimum was found for IrH(CO)4*, whose pieces stand for it.", "rev-vdW-DF2": [-4.91, 0.0, 3.7, 3.6, 3.6], "r²SCAN+rVV10": [-5.63, 0.0, 3.7, 3.6, 3.6], "optB88-vdW": [-4.89, 0.0, 3.7, 3.6, 3.6], "RPBE": [-3.58, 0.0, 3.7, 3.6, 3.6]}, {"step": "IrH(CO)2* → Ir(CO)2* + H*", "rev-vdW-DF2": [0.05, 0.18, 10.9, 11.2, 11.4], "r²SCAN+rVV10": [0.06, 0.18, 10.9, 11.1, 11.4], "optB88-vdW": [0.02, 0.2, 10.7, 11.0, 11.2], "RPBE": [0.03, 0.31, 9.5, 10.0, 10.4], "bonds_at_the_saddle": "Ir–H 2.36 Å", "log10_prefactor": 12.8}, {"step": "Ir(CO)2* → Ir(CO)* + CO*", "rev-vdW-DF2": [-0.04, 0.29, 9.3, 9.8, 10.2], "r²SCAN+rVV10": [-0.11, 0.22, 10.0, 10.4, 10.7], "optB88-vdW": [-0.03, 0.3, 9.2, 9.7, 10.1], "RPBE": [0.04, 0.43, 7.8, 8.6, 9.2], "bonds_at_the_saddle": "Ir–C 2.98 Å", "log10_prefactor": 12.4}, {"step": "Ir(CO)* → Ir* + CO*", "rev-vdW-DF2": [0.11, 0.48, 7.4, 8.2, 8.8], "r²SCAN+rVV10": [0.08, 0.45, 7.6, 8.4, 9.0], "optB88-vdW": [0.12, 0.52, 6.9, 7.9, 8.5], "RPBE": [0.26, 0.73, 4.7, 6.0, 7.0], "bonds_at_the_saddle": "Ir–C 2.27 Å", "log10_prefactor": 12.4}, {"step": "2 H* → H2*", "times": "1/2", "rev-vdW-DF2": [0.96, 1.01, 4.0, 6.0, 7.3], "r²SCAN+rVV10": [1.18, 1.19, 2.2, 4.4, 6.0], "optB88-vdW": [0.88, 0.95, 4.7, 6.5, 7.8], "RPBE": [0.77, 0.93, 4.9, 6.7, 7.9], "bonds_at_the_saddle": "H–H 0.76 Å", "log10_prefactor": 14.9}, {"step": "H2* → H2(g)", "times": "1/2", "rev-vdW-DF2": [0.05, 0.05, 11.1, 11.0, 11.0], "r²SCAN+rVV10": [0.06, 0.06, 11.0, 10.9, 10.9], "optB88-vdW": [0.06, 0.06, 11.0, 10.9, 10.9], "RPBE": [-0.02, 0.0, 11.8, 11.6, 11.5], "log10_prefactor": 11.4}, {"step": "Ir* → Ir(s)", "reaction_energy_eV": {"rev-vdW-DF2": -1.83, "r²SCAN+rVV10": -1.93, "optB88-vdW": -1.73, "RPBE": -1.72}}]}, {"dose": "O2", "sum": "2 O2(g) + 4 CO* → 4 CO2(g)", "steps": [{"step": "O2(g) → O2*", "times": "2", "rev-vdW-DF2": [-1.59, 0.0, 5.2, 5.1, 5.1], "r²SCAN+rVV10": [-1.55, 0.0, 5.2, 5.1, 5.1], "optB88-vdW": [-1.61, 0.0, 5.2, 5.1, 5.1], "RPBE": [-0.87, 0.0, 5.2, 5.1, 5.1]}, {"step": "O2* → 2 O*", "times": "2", "rev-vdW-DF2": [-2.37, 0.13, 11.9, 12.1, 12.3], "r²SCAN+rVV10": [-2.57, 0.22, 10.9, 11.3, 11.6], "optB88-vdW": [-2.37, 0.1, 12.2, 12.4, 12.5], "RPBE": [-2.16, 0.13, 11.8, 12.1, 12.2], "bonds_at_the_saddle": "O–O 1.68 Å", "log10_prefactor": 13.2}, {"step": "CO* + O* → CO2*", "times": "4", "rev-vdW-DF2": [0.8, 1.28, -0.9, 1.5, 3.2], "r²SCAN+rVV10": [0.99, 1.42, -2.3, 0.4, 2.2], "optB88-vdW": [0.75, 1.3, -1.0, 1.4, 3.0], "RPBE": [0.36, 1.35, -1.5, 1.0, 2.7], "bonds_at_the_saddle": "O–C 1.76 Å", "log10_prefactor": 12.8}, {"step": "CO2* → CO2(g)", "times": "4", "rev-vdW-DF2": [0.17, 0.17, 12.3, 12.5, 12.6], "r²SCAN+rVV10": [0.26, 0.26, 11.4, 11.7, 11.9], "optB88-vdW": [0.22, 0.22, 11.8, 12.0, 12.2], "RPBE": [-0.1, 0.0, 13.0, 13.1, 13.1], "log10_prefactor": 14.0}]}]}, "competing_reactions": {"fastest_steps_of_each_reactant_and_ligand": {"O2*": [{"step": "O2* → 2 O*", "values": "as above"}, {"step": "O2* → O2(g)", "rev-vdW-DF2": [1.59, 1.59, 0.3, 3.2, 5.1], "r²SCAN+rVV10": [1.55, 1.55, 0.8, 3.6, 5.5], "optB88-vdW": [1.61, 1.61, 0.2, 3.0, 5.0], "RPBE": [0.87, 0.87, 8.0, 9.5, 10.5], "log10_prefactor": 17.2}], "NH3*": [{"step": "NH3* → NH3(g)", "rev-vdW-DF2": [1.3, 1.3, 2.8, 4.9, 6.5], "r²SCAN+rVV10": [1.48, 1.48, 0.9, 3.4, 5.2], "optB88-vdW": [1.28, 1.28, 3.1, 5.2, 6.7], "RPBE": [0.74, 0.74, 8.8, 9.9, 10.7], "log10_prefactor": 16.4}, {"step": "NH3* + O* → NH2* + OH*", "rev-vdW-DF2": [0.56, 1.03, 2.9, 4.5, 5.7], "r²SCAN+rVV10": [0.54, 1.13, 1.8, 3.6, 4.9], "optB88-vdW": [0.59, 1.02, 3.0, 4.6, 5.8], "RPBE": [0.64, 0.96, 3.6, 5.1, 6.2], "bonds_at_the_saddle": "N–H 1.41 Å, H–O 1.12 Å", "log10_prefactor": 13.6}, {"step": "NH3* + NH* → 2 NH2*", "rev-vdW-DF2": [0.52, 1.02, 2.5, 4.2, 5.4], "r²SCAN+rVV10": [0.5, 1.08, 2.0, 3.7, 5.0], "optB88-vdW": [0.53, 1.02, 2.5, 4.2, 5.4], "RPBE": [0.59, 1.04, 2.4, 4.1, 5.3], "bonds_at_the_saddle": "N–H 1.23 Å, H–N 1.35 Å", "log10_prefactor": 13.2}, {"step": "NH3* → NH2* + H*", "rev-vdW-DF2": [0.3, 1.32, 0.7, 2.7, 4.2], "r²SCAN+rVV10": [0.25, 1.41, -0.3, 2.0, 3.6], "optB88-vdW": [0.33, 1.33, 0.5, 2.6, 4.1], "RPBE": [0.44, 1.38, 0.0, 2.2, 3.8], "bonds_at_the_saddle": "N–H 1.66 Å", "log10_prefactor": 14.3}], "CO*": [{"step": "CO* → CO(g)", "rev-vdW-DF2": [2.18, 2.18, -6.5, -2.7, 0.0], "r²SCAN+rVV10": [2.43, 2.43, -9.2, -4.8, -1.8], "optB88-vdW": [2.13, 2.13, -6.0, -2.3, 0.4], "RPBE": [1.8, 1.8, -2.5, 0.7, 2.9], "log10_prefactor": 16.5}, {"step": "CO* → C* + O*", "rev-vdW-DF2": [1.25, 3.12, -20.5, -14.8, -10.8], "r²SCAN+rVV10": [1.18, 3.24, -21.8, -15.9, -11.8], "optB88-vdW": [1.36, 3.23, -21.7, -15.8, -11.7], "RPBE": [1.66, 3.49, -24.5, -18.1, -13.6], "bonds_at_the_saddle": "C–O 1.82 Å", "log10_prefactor": 12.6}]}, "the_precursor_alone": {"about": "One dose and purge of the precursor on the clean face at 400 °C, in rev-vdW-DF2's simulation.", "gases_given_off_less_taken_up_per_nm2": {"CO(g)": 460000, "IrH(CO)4(g)": -120000, "H2(g)": 58000}, "left_on_each_nm2": {}, "one_of_its_routes": "IrH(CO)4(g) → Ir(s) + 4 CO(g) + 1/2 H2(g)", "steps": [{"step": "IrH(CO)4(g) → IrH(CO)2* + 2 CO*", "values": "as above"}, {"step": "IrH(CO)2* → Ir(CO)2* + H*", "values": "as above"}, {"step": "Ir(CO)2* → Ir(CO)* + CO*", "values": "as above"}, {"step": "Ir(CO)* → Ir* + CO*", "values": "as above"}, {"step": "CO* → CO(g)", "times": "4", "values": "as above"}, {"step": "2 H* → H2*", "times": "1/2", "values": "as above"}, {"step": "H2* → H2(g)", "times": "1/2", "values": "as above"}, {"step": "Ir* → Ir(s)", "values": "as above"}]}, "by_thermodynamics": {"about": "Each reactant's most favourable overall reaction by itself or with the film, whatever its rate, among the calculated solids and this network's gases, by rev-vdW-DF2's free energy at 300 °C.", "IrH(CO)4": {"reaction": "IrH(CO)4(g) → Ir(s) + 7/4 C(s) + 2 CO2(g) + 1/4 CH4(g)", "electronic energy, and free energy at 200, 300 and 400 °C with each gas at 1 bar, in eV": {"rev-vdW-DF2": [-2.73, -2.99, -3.06, -3.13], "r²SCAN+rVV10": [-2.81, -3.07, -3.14, -3.21], "optB88-vdW": [-2.6, -2.86, -2.94, -3.01], "RPBE": [-2.0, -2.26, -2.33, -2.4]}, "agreement": "The functionals agree on the sign at 300 °C, where they differ by up to 0.81 eV, or 28% of its mean size."}, "O2": {"reaction": "Ir(s) + O2(g) → IrO2(s)", "electronic energy, and free energy at 200, 300 and 400 °C with each gas at 1 bar, in eV": {"rev-vdW-DF2": [-2.81, -1.81, -1.61, -1.41], "r²SCAN+rVV10": [-2.98, -1.98, -1.78, -1.58], "optB88-vdW": [-3.06, -2.06, -1.87, -1.67], "RPBE": [-1.8, -0.8, -0.61, -0.41]}, "agreement": "The functionals agree on the sign at 300 °C, where they differ by up to 1.26 eV, or 86% of its mean size."}, "NH3": {"reaction": "NH3(g) → 3/2 H2(g) + 1/2 N2(g)", "electronic energy, and free energy at 200, 300 and 400 °C with each gas at 1 bar, in eV": {"rev-vdW-DF2": [0.84, -0.01, -0.12, -0.24], "r²SCAN+rVV10": [0.99, 0.14, 0.03, -0.09], "optB88-vdW": [0.77, -0.08, -0.19, -0.31], "RPBE": [0.8, -0.05, -0.16, -0.28]}, "agreement": "The functionals disagree on the sign at 300 °C, where they differ by up to 0.22 eV, or 176% of its mean size."}}, "decomposition_in_the_gas": {"method": "Single points in Gaussian bases in our DFT code, on PBE0-D3(BJ) structures, for the single steps that a search with the learned potential OrbMol-v2 found likeliest. Saddles have transition-state theory's rates, and bonds that break without one a ceiling, from rejoining at every collision. The rates are for 10 Pa of the vapour in 100 Pa of N2, and are forward ones alone, so less is lost where the products rejoin. Surfaces, chains and routes of several steps aren't counted, and can be far faster. Against 5 measured rates of silanes' and aluminium alkyls' eliminations at high pressure, the rates were off by a mean factor of 18.1 in ωB97M-V, 19.8 in PBE0-D3(BJ) and 86.0 in r²SCAN-D4. As free-energy barriers, in ωB97M-V, 8 differences between them of over 0.2 eV (0.68 on average) were 29% off, and 100% had the right sign. So ωB97M-V missed our pass mark (tenfold, with differences under 50% off and 85% right in sign). No transition metal's rate was checked, nor the slowing at low pressure. These rates aren't in the simulation.", "IrH(CO)4": {"fastest_at_400_°C": "IrH(CO)4 → IrH(CO)3 + CO", "log10 of a ceiling on the calculated channels' forward rate per second at 200, 300 and 400 °C": {"ωB97M-V": [4.3, 5.4, 6.0], "PBE0-D3(BJ)": [3.1, 4.5, 5.4], "r²SCAN-D4": [2.6, 4.2, 5.2], "ωB97M(2)": [3.8, 5.0, 5.8], "CCSD(T)": [4.7, 5.6, 6.1]}}, "O2": {"fastest_at_400_°C": "O2 → 2 O", "log10 of a ceiling on the calculated channels' forward rate per second at 200, 300 and 400 °C": {"ωB97M-V": [-48.3, -38.7, -32.0], "PBE0-D3(BJ)": [-49.1, -39.4, -32.5], "r²SCAN-D4": [-51.4, -41.2, -34.1], "ωB97M(2)": [-47.9, -38.4, -31.7], "CCSD(T)": [-45.8, -36.6, -30.2]}}, "NH3": {"fastest_at_400_°C": "NH3 → NH2 + H", "log10 of a ceiling on the calculated channels' forward rate per second at 200, 300 and 400 °C": {"ωB97M-V": [-38.2, -29.6, -23.6], "PBE0-D3(BJ)": [-36.8, -28.6, -22.7], "r²SCAN-D4": [-36.3, -28.1, -22.3], "ωB97M(2)": [-38.4, -29.8, -23.8], "CCSD(T)": [-37.9, -29.4, -23.5]}}}}, "simulated_growth": {"about": "Simulated every 25 °C. Growth is the metal's atoms a nm² in the last cycle, and counts from 0.15. It's unlimited, as in chemical vapour deposition, if it's over 30 or if a dose of the precursor by itself still deposits over a quarter as much after 200 to 1,900 s of it, on the shared steps, which lack any traps or routes that this cycle's add. That deposit may then still be changing, by tenfold or more. What one reactant deposits otherwise is named at about that share, and etching is a net loss of the metal. Such rates assume an endless supply of gas. Self-limited growth needn't be saturated, since the cycle may clear the residues that stop a reactant by itself. A window is where growth is self-limited, the metal's share of the deposit is within 9 at.% of the film's, the precursor doesn't go on depositing with its residues, and no foreign solid is named. One is named only if it's favoured at the end of every dose (in unlimited growth, of the precursor's), among the elements and the incomplete set of compounds, nearly all binary, that were calculated. The face also has to hold over one atom a nm² of each of its foreign elements, even if only in whole ligands, so a solid may be favoured within a window too. Of several, the one that gains most for each of its atoms is named, though another may be more stable. All four functionals put every checked deposition from a halide, a carbonyl or RuO4 too far uphill, by about half of its enthalpy's mean size, so a lack of growth, or etching, may be false even where they agree.", "doubt": "The precursor's carbon has no sink in the model's main runs, so any that stays shuts the face, and limits the growth by assumption. A lack of deposition by the precursor alone, or a window's upper end, is therefore no sign that it's stable. In the other limit, if its carbon can also become graphite with no barrier, which may be too easy, the precursor alone first goes on depositing at 75 °C in rev-vdW-DF2. Only bare C atoms and chains become graphite, so any other fragments can jam the face, and delay that by over 100 K. IrO2 or IrO3 leaves as fast as its vapour pressure in the model allows at 325 to 650 °C in rev-vdW-DF2; 500 to 650 °C in r²SCAN+rVV10; 325 to 650 °C in optB88-vdW. That rate is an upper bound, and the pressure can be several powers of ten off, so any etching, onset or end of growth there is unsure. Up to 400 °C the film is etched as IrO3 in only some functionals (50 to 150 °C in RPBE), so that may be their error. At 50 °C that gas's vapour pressure is about 1e-21 Pa in rev-vdW-DF2, 1e-30 Pa in r²SCAN+rVV10, 1e-22 Pa in optB88-vdW and 1e2 Pa in RPBE.", "rev-vdW-DF2": {"outcomes": {"50 to 75 °C": "self-limited growth", "100 to 650 °C": "unlimited growth"}, "°C": [100, 150, 200, 250, 300, 350, 400], "Ir in a cycle": [6.3, 90, 1800, 20000, 120000, 120000, 120000], "Ir from the precursor alone, with no sink for its carbon": [3.6, 88, 1800, 20000, 120000, 120000, 120000], "Ir from the precursor alone, if its residues can form solids, and its carbon graphite, with no barrier": [3.6, 88, 1800, 20000, 120000, 120000, 120000], "C left in broken ligands by its first dose": [0, 0, 0, 0, 0, 0, 0]}, "r²SCAN+rVV10": {"outcomes": {"50 to 75 °C": "self-limited growth", "100 to 650 °C": "unlimited growth"}, "°C": [100, 150, 200, 250, 300, 350, 400], "Ir in a cycle": [4.3, 16, 310, 4200, 34000, 120000, 120000], "Ir from the precursor alone, with no sink for its carbon": [1.9, 15, 310, 4200, 34000, 120000, 120000], "Ir from the precursor alone, if its residues can form solids, and its carbon graphite, with no barrier": [1.9, 15, 310, 4200, 34000, 120000, 120000], "C left in broken ligands by its first dose": [0, 0, 0, 0, 0, 0, 0]}, "optB88-vdW": {"outcomes": {"50 °C": "self-limited growth", "75 to 650 °C": "unlimited growth"}, "°C": [100, 150, 200, 250, 300, 350, 400], "Ir in a cycle": [8.1, 170, 3100, 32000, 130000, 120000, 120000], "Ir from the precursor alone, with no sink for its carbon": [6.0, 160, 3100, 32000, 130000, 120000, 120000], "Ir from the precursor alone, if its residues can form solids, and its carbon graphite, with no barrier": [6.0, 160, 3100, 32000, 130000, 120000, 120000], "C left in broken ligands by its first dose": [0, 0, 0, 0, 0, 0, 0]}, "RPBE": {"outcomes": {"50 to 150 °C": "etching", "175 to 475 °C": "unlimited growth", "500 to 650 °C": "etching"}, "°C": [100, 150, 200, 250, 300, 350, 400], "Ir in a cycle": [-30, -76, 1800, 21000, 120000, 110000, 75000], "Ir from the precursor alone, with no sink for its carbon": [3.5, 110, 2100, 23000, 120000, 120000, 120000], "Ir from the precursor alone, if its residues can form solids, and its carbon graphite, with no barrier": [3.5, 110, 2100, 23000, 120000, 120000, 120000], "still_changing_in_the_last_cycle": "125 to 175 °C", "C left in broken ligands by its first dose": [0, 0, 0, 0, 0, 0, 0]}, "rev-vdW-DF2, if every adsorbate crowds every other": {"50 to 75 °C": "self-limited growth", "100 to 650 °C": "unlimited growth"}}, "one_simulated_cycle": {"about": "Cycle 100 of rev-vdW-DF2's simulation at 75 °C, on each nm². Only the largest amounts are given.", "doses": [{"dose": "IrH(CO)4", "gases_given_off_less_taken_up": {"CO2(g)": 7.6, "IrH(CO)4(g)": -4.3, "H2(g)": 1.8, "CO(g)": 0.51, "H2O(g)": 0.0092}, "left_after_its_purge": {"CO*": 4.6, "O*": 2.7, "Ir(CO)3*": 1.5, "H*": 0.69, "N*": 0.2, "Ir(CO)2*": 0.068}}, {"dose": "O2", "gases_given_off_less_taken_up": {"CO2(g)": 9.1, "O2(g)": -8.5, "H2O(g)": 0.34}, "left_after_its_purge": {"O*": 10, "N*": 0.2}}, {"dose": "NH3", "gases_given_off_less_taken_up": {"H2O(g)": 0.013, "NH3(g)": -0.0096}, "left_after_its_purge": {"O*": 10, "N*": 0.2}}]}, "simulated_window_up_to_400_°C": {"rev-vdW-DF2": "50 to 75 °C", "r²SCAN+rVV10": "50 to 75 °C", "optB88-vdW": "50 °C", "RPBE": "none", "agreement": "The functionals disagree on whether there is one.", "rev-vdW-DF2, if every adsorbate crowds every other": "50 to 75 °C", "rev-vdW-DF2, if the steps whose tops weren't found have no barrier": "50 to 75 °C", "what the precursor's own deposition leaves of each window if its carbon can also become graphite with no barrier": {"rev-vdW-DF2": "50 to 75 °C", "r²SCAN+rVV10": "50 to 75 °C", "optB88-vdW": "50 °C"}, "solids_within_a_cycle": "At 75 °C rev-vdW-DF2 favours solid IrO2 after O2, by 0.43 eV an atom; and IrO2 after NH3, by 0.43 eV an atom. The model keeps such atoms on top, for another dose to remove, so a real film may be less pure, or that solid."}}